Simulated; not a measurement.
{"formula": "K5V3O10", "space_group": "P4_12_12", "property": "Bader charges", "method": {"name": "r²SCAN, with Bader's analysis of the density", "program": "our DFT code", "known_error": "In our tests on over 100 crystals, our DFT code's and VASP's mean charges of an element differed by 0.01 e in the median, and by about 0.3 e at most, in perchlorates, where our DFT code's match a calculation with all the electrons."}, "notes": ["Sites are numbered by element in the order of the structure's list, and are given only where an element's atoms differ by 0.05 e or more.", "A Bader charge is not an oxidation state: in a salt it's usually smaller, and in an alloy it also counts how the atoms share the space.", "Our own script averages the atoms' charges, and gives any maximum of the density on a bond between two like atoms of a non-metal or metalloid to those atoms.", "The remaining notes are on the crystal's structure and ground state.", "In a chromate or an alkali metal's vanadate, the gap in r²SCAN can be too wide, as four were by 15 to 23% in our tests."], "values": {"mean_charges_e": {"K": 0.87, "V": 2.23, "O": -1.1}, "charges_of_unlike_sites_e": {"O1": -1.19, "O2": -1.1, "O3": -1.08, "O4": -1.02, "O5": -1.13}, "mean_basin_volumes_Å3": {"K": 20.0, "V": 7.7, "O": 18.7}}, "structure": {"cell": {"a": 8.143, "c": 18.735}, "sites": [["K", "4a", 0.2352, 0.2352, 0], ["K", "8b", 0.0023, 0.9722, 0.1111], ["K", "8b", 0.013, 0.4785, 0.3659], ["V", "4a", 0.6908, 0.6908, 0], ["V", "8b", 0.2286, 0.2366, 0.7671], ["O", "8b", 0.0229, 0.2196, 0.2636], ["O", "8b", 0.0608, 0.3362, 0.7382], ["O", "8b", 0.0955, 0.8166, 0.5131], ["O", "8b", 0.2162, 0.2444, 0.4271], ["O", "8b", 0.2312, 0.2399, 0.8573]], "relaxed_in": "r²SCAN", "starting_structure": "a calculated one from the Materials Project"}, "ground_state": {"method": "r²SCAN", "program": "our DFT code", "energy_above_hull_meV_per_atom": 0, "magnetic_order": "none"}, "run_times": {"this_property": ["Our DFT code, r²SCAN single point with Bader charges (72 atoms, 32 k-points): 96 s on 16 vCPUs (Intel Xeon)."]}}